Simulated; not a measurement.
{"formula": "In3TeCl7", "space_group": "Cm", "property": "relaxed structure and formation energy", "method": {"name": "r²SCAN+rVV10", "program": "dft", "known_error": "On layered crystals in our tests, it missed measured formation enthalpies by 0.08 eV per atom and volumes by 1.9% on average. Its competing phases and elements may have used any of our builds. Put on one zero, their energies agreed within 0.13 meV per atom in nine of ten, but about one magnetic run in fifty ended in another state."}, "notes": ["A learned potential took the relaxation's first steps, and DFT finished it. No distortion of lower symmetry was looked for, except any that an order of spins or orbitals brings, so the crystal may be unstable against one.", "The values with spin–orbit coupling rest on a further run, with no atom moved. All the others leave it out.", "The hull is built from a list of measured and predicted phases of these elements, in the same method. Most of those were relaxed by a learned potential and then loosely by DFT, which in a few left the potential's cell as it was.", "A label such as In1 counts that element's sites, in the structure's order.", "The formation energy is relative to fcc In, trigonal Te and Cl₂ molecules.", "Our list of phases has no other structure of this formula, so none was compared.", "The gap of a halide in r²SCAN+rVV10 is typically 25 to 35% too narrow, by our tests.", "With spin–orbit coupling a gap in r²SCAN+rVV10 is usually too narrow, so it needn't be nearer the real one than the gap without."], "structure": {"cell": {"a": 13.206, "b": 7.62, "c": 8.916, "beta": 136.37}, "sites": [["In", "2a", 0, 0, 0], ["In", "4b", 0.2378, 0.239, 0.9931], ["Te", "2a", 0.3052, 0, 0.2936], ["Cl", "2a", 0.1934, 0, 0.7456], ["Cl", "2a", 0.7104, 0, 0.7557], ["Cl", "2a", 0.7634, 0, 0.1951], ["Cl", "4b", 0.459, 0.2661, 0.7517], ["Cl", "4b", 0.5061, 0.2591, 0.2029]], "relaxed_in": "r²SCAN+rVV10", "before_relaxation": {"source": "a calculated one from the Alexandria database", "space_group": "Cm", "cell": {"a": 13.459, "b": 7.76, "c": 9.424, "beta": 134.14}, "sites": [["In", "2a", 0, 0, 0], ["In", "4b", 0.2397, 0.2388, 0.9999], ["Te", "2a", 0.2941, 0, 0.2762], ["Cl", "2a", 0.2049, 0, 0.7744], ["Cl", "2a", 0.7192, 0, 0.7789], ["Cl", "2a", 0.759, 0, 0.185], ["Cl", "4b", 0.4722, 0.2668, 0.7751], ["Cl", "4b", 0.4963, 0.2623, 0.1861]]}}, "values": {"formation_energy_eV_per_atom": -1.266, "energy_above_hull_meV_per_atom": 37, "cohesive_energy_eV_per_atom": 3.05, "band_gap_eV": 2.55, "gap_is_direct": true, "least_direct_gap_eV": 2.55, "density_g_per_cm3": 3.86, "volume_Å3_per_atom": 28.14, "magnetic_order": "none", "formation_energy_with_spin_orbit_eV_per_atom": -1.264, "band_gap_with_spin_orbit_eV": 2.43, "least_direct_gap_with_spin_orbit_eV": 2.43, "dimensions_of_bonding": 2, "is_polar": true, "nearest_neighbours_Å": {"In–Cl": 2.54, "In–Te": 2.8}, "neighbours": {"In1 and In2": "5 Cl at 2.54 to 2.73 Å and 1 Te at 2.80 Å [InCl₅Te octahedron, angles 82 to 94°]", "Te": "3 In at 2.80 Å", "Cl1, Cl3, Cl4 and Cl5": "2 In at 2.54 to 2.59 Å (90 to 103° apart)", "Cl2": "3 In (1 at 2.70 and 2 at 2.73 Å)"}, "shortest_distances_of_other_pairs_Å": {"In–In": 3.64}, "lowest_mixture_of_other_formulas": [{"formula": "InCl3", "space_group": "C2/m", "share_of_atoms": 0.849, "formation_energy_eV_per_atom": -1.461, "structure_is_by_analogy": true}, {"formula": "In2Te3", "space_group": "Cc", "share_of_atoms": 0.151, "formation_energy_eV_per_atom": -0.42, "structure_is_from": "our own calculations"}], "energy_above_that_mixture_meV_per_atom": 37}, "notes_on_the_results": {"notes": ["Through its 1 Te and 5 Cl, each In shares edges with 4 In.", "The strongest bonds, judged by their lengths, form layers, and the shortest contact between those is Te–Cl at 3.59 Å.", "No moments survive from a start with parallel spins.", "The band gap is direct, at Γ."]}, "run_times": {"relaxation_and_ground_state": ["The learned potential PET-MAD, first guess at the structure, which DFT may not use (11 atoms): 9 s on 4 vCPUs (AMD EPYC).", "r²SCAN+rVV10 single point, 2 runs (11 atoms): 12 s (3×3×3 k-mesh, spin-polarised) and 12 s (24 k-points) on 4 vCPUs.", "r²SCAN+rVV10 relaxation, 2 runs (11 atoms): 10 s (5×5×5 k-mesh, 2 steps) and 14 s (3×3×3 k-mesh, 7 steps) on 16 vCPUs (Intel Xeon).", "r²SCAN+rVV10 single point with band energies (11 atoms, 32 k-points, bands at 75 k-points): 10 s on 16 vCPUs (Intel Xeon).", "r²SCAN+rVV10 single point with band energies (11 atoms, 32 k-points, bands at 11 k-points): 17 s on 4 vCPUs (Intel Xeon).", "r²SCAN+rVV10+SOC single point with band energies, 2 runs (11 atoms, 24 k-points): 12 s (bands at 9 k-points) and 21 s (with a search for the band edges over many further k-points) on 16 vCPUs (Intel Xeon).", "Together these used 21 vCPU-minutes."]}}